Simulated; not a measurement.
{"formula": "C7H11NO4S", "space_group": "P-1", "property": "electric field gradients and quadrupole couplings", "method": {"name": "r²SCAN+rVV10", "program": "dft", "known_error": "In our tests on 74 crystals, 83 quadrupole couplings of various elements lay typically 10% from the measured ones, and within 25% four times in five, though small ones can be far off."}, "notes": ["The gradients are for atoms at rest. Vzz is the tensor's principal value of largest size. A coupling is the size of eQVzz/h, for the isotope's tabulated quadrupole moment Q (Stone, IAEA, INDC(NDS)-0833, 2021). A site's number counts its element's sites in the structure's order.", "Our tests had no ²H, and no ¹⁴N in a molecule. Where water or a CH₃, NH₃ or NH₄ group turns, a measured coupling is an average, and can be far smaller.", "The remaining notes are on the crystal's structure and ground state.", "In a crystal of molecules, the gap in r²SCAN+rVV10 was typically 35 to 45% narrower than by G₀W₀ in our tests."], "caution": "Some of these results are doubtful; see the notes after them.", "values": {"sites": {"C1": {"Vzz_1e21_V_per_m2": 3.1, "asymmetry": 0.16}, "C2": {"Vzz_1e21_V_per_m2": -2.89, "asymmetry": 0.56}, "C3": {"Vzz_1e21_V_per_m2": 2.99, "asymmetry": 0.22}, "C4": {"Vzz_1e21_V_per_m2": 2.67, "asymmetry": 0.17}, "C5": {"Vzz_1e21_V_per_m2": -1.99, "asymmetry": 0.45}, "C6": {"Vzz_1e21_V_per_m2": 2.9, "asymmetry": 0.23}, "C7": {"Vzz_1e21_V_per_m2": 0.99, "asymmetry": 0.06}, "H1": {"Vzz_1e21_V_per_m2": 2.48, "asymmetry": 0.06, "isotope": "2H", "quadrupole_coupling_size_MHz": 0.171, "highest_NQR_line_MHz": 0.131}, "H2": {"Vzz_1e21_V_per_m2": 2.81, "asymmetry": 0.07, "isotope": "2H", "quadrupole_coupling_size_MHz": 0.194, "highest_NQR_line_MHz": 0.149}, "H3": {"Vzz_1e21_V_per_m2": 1.98, "asymmetry": 0.07, "isotope": "2H", "quadrupole_coupling_size_MHz": 0.137, "highest_NQR_line_MHz": 0.105}, "H4": {"Vzz_1e21_V_per_m2": 2.71, "asymmetry": 0.04, "isotope": "2H", "quadrupole_coupling_size_MHz": 0.187, "highest_NQR_line_MHz": 0.142}, "H5": {"Vzz_1e21_V_per_m2": 2.64, "asymmetry": 0.04, "isotope": "2H", "quadrupole_coupling_size_MHz": 0.182, "highest_NQR_line_MHz": 0.139}, "H6": {"Vzz_1e21_V_per_m2": 2.87, "asymmetry": 0.07, "isotope": "2H", "quadrupole_coupling_size_MHz": 0.198, "highest_NQR_line_MHz": 0.152}, "H7": {"Vzz_1e21_V_per_m2": 3.48, "asymmetry": 0.15, "isotope": "2H", "quadrupole_coupling_size_MHz": 0.24, "highest_NQR_line_MHz": 0.189}, "H8": {"Vzz_1e21_V_per_m2": 3.9, "asymmetry": 0.12, "isotope": "2H", "quadrupole_coupling_size_MHz": 0.269, "highest_NQR_line_MHz": 0.21}, "H9": {"Vzz_1e21_V_per_m2": 2.72, "asymmetry": 0.05, "isotope": "2H", "quadrupole_coupling_size_MHz": 0.188, "highest_NQR_line_MHz": 0.143}, "H10": {"Vzz_1e21_V_per_m2": 2.8, "asymmetry": 0.06, "isotope": "2H", "quadrupole_coupling_size_MHz": 0.194, "highest_NQR_line_MHz": 0.148}, "H11": {"Vzz_1e21_V_per_m2": 2.83, "asymmetry": 0.04, "isotope": "2H", "quadrupole_coupling_size_MHz": 0.195, "highest_NQR_line_MHz": 0.148}, "O1": {"Vzz_1e21_V_per_m2": -13.9, "asymmetry": 0.79, "isotope": "17O", "quadrupole_coupling_size_MHz": 8.58, "highest_NQR_line_MHz": 2.35}, "O2": {"Vzz_1e21_V_per_m2": 12.3, "asymmetry": 0.08, "isotope": "17O", "quadrupole_coupling_size_MHz": 7.62, "highest_NQR_line_MHz": 2.28}, "O3": {"Vzz_1e21_V_per_m2": 12.7, "asymmetry": 0.05, "isotope": "17O", "quadrupole_coupling_size_MHz": 7.85, "highest_NQR_line_MHz": 2.35}, "O4": {"Vzz_1e21_V_per_m2": 12.3, "asymmetry": 0.12, "isotope": "17O", "quadrupole_coupling_size_MHz": 7.63, "highest_NQR_line_MHz": 2.28}, "N": {"Vzz_1e21_V_per_m2": 3.06, "asymmetry": 0.24, "Vzz_axis": "towards a neighbouring C", "isotope": "14N", "quadrupole_coupling_size_MHz": 1.51, "highest_NQR_line_MHz": 1.23}, "S": {"Vzz_1e21_V_per_m2": -0.98, "asymmetry": 0.86, "isotope": "33S", "quadrupole_coupling_size_MHz": 1.65, "highest_NQR_line_MHz": 0.921}}}, "structure": {"cell": {"a": 5.847, "b": 8.475, "c": 8.67, "alpha": 92.41, "beta": 97.47, "gamma": 96.28}, "sites": [["C", "2i", -0.0004, 0.2301, 0.3238], ["C", "2i", 0.0753, 0.7008, 0.3735], ["C", "2i", 0.1142, 0.2184, 0.6028], ["C", "2i", 0.1483, 0.1862, 0.4487], ["C", "2i", 0.1911, 0.694, 0.6474], ["C", "2i", 0.2293, 0.6584, 0.4957], ["C", "2i", 0.2725, 0.1688, 0.7372], ["H", "2i", -0.0316, 0.5886, 0.1549], ["H", "2i", 0.0323, 0.2064, 0.2053], ["H", "2i", 0.1492, 0.761, 0.1524], ["H", "2i", 0.1777, 0.0901, 0.81], ["H", "2i", 0.2493, 0.5912, 0.2143], ["H", "2i", 0.2965, 0.1262, 0.4264], ["H", "2i", 0.3372, 0.8803, -0.0069], ["H", "2i", 0.2777, 0.022, 0.0934], ["H", "2i", 0.3559, 0.2711, 0.8127], ["H", "2i", 0.3741, 0.5958, 0.4731], ["H", "2i", 0.4075, 0.1052, 0.6962], ["O", "2i", 0.2189, 0.9146, 0.0531], ["O", "2i", 0.2473, 0.5688, 0.9161], ["O", "2i", 0.5197, 0.7933, 0.873], ["O", "2i", 0.4662, 0.4627, 0.2626], ["N", "2i", 0.1125, 0.6589, 0.2148], ["S", "2i", 0.3889, 0.6428, 0.8052]], "relaxed_in": "r²SCAN+rVV10", "starting_structure": "a measured one from the Crystallography Open Database"}, "ground_state": {"method": "r²SCAN+rVV10", "program": "dft", "energy_above_hull_meV_per_atom": 142, "magnetic_order": "none"}, "notes_on_the_results": {"notes": ["By Löwdin's projections, N's p orbital along the axis of Vzz holds 1.26 electrons, and the two across it 1.43 each on average. These counts move charge from anions to cations, so they compare only between sites with like neighbours, and to about 0.03 electron. In our tests an imbalance of under 0.2 electron followed the gradient poorly.", "Where the asymmetry is near 1, Vzz's sign and axis say little.", "The remaining notes are on the crystal's structure and ground state.", "Its volume ends 6% smaller than in the measured structure from which it began. The calculation leaves out thermal and zero-point expansion."]}, "run_times": {"this_property": ["r²SCAN+rVV10 single point with electric field gradients (48 atoms, 112 k-points): 19 s on 16 vCPUs (AMD EPYC).", "r²SCAN+rVV10 single point (48 atoms, 112 k-points): 32 s on 16 vCPUs (AMD EPYC).", "Together these used 14 vCPU-minutes."]}}